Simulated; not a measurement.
{"formula": "Ti3Co2Zn", "space_group": "P4/mmm", "property": "altermagnetism and spin splitting", "method": {"name": "r²SCAN", "program": "dft", "known_error": "Its classing of a given order agreed with a second analysis for all 137 antiferromagnets in our tests, so it is as sure as the calculated order and structure."}, "notes": ["The remaining notes are on the crystal's structure and ground state.", "r²SCAN puts the magnetic metals Cr, Fe and Co too low in energy beside many of their compounds, so one that has been made can seem unstable, most of all where that element is among its competing phases.", "r²SCAN can give a metal moments that are too large, or that the real one lacks, and can choose the wrong order."], "values": {"is_altermagnet": false, "largest_spin_moment_within_a_sphere_μB": 1.44}, "structure": {"cell": {"a": 3.001, "c": 9.326}, "sites": [["Ti", "1a", 0, 0, 0], ["Ti", "2g", 0, 0, 0.3197], ["Co", "2h", 0.5, 0.5, 0.1622], ["Zn", "1d", 0.5, 0.5, 0.5]], "relaxed_in": "r²SCAN", "starting_structure": "a calculated one from the Alexandria database"}, "ground_state": {"method": "r²SCAN", "program": "dft", "energy_above_hull_meV_per_atom": 26, "magnetic_order": "antiferromagnetic"}, "notes_on_the_results": {"notes": ["In the calculated order, spins are parallel out to 6.00 Å, and opposed in all of the Co–Co pairs at 6.30 Å and in none at 6.71 Å. The real crystal's pattern can be another.", "It isn't an altermagnet, since a translation takes one spin's atoms to the other's, which makes the two spins' bands the same at every k-point. None of the orders that were searched is one."]}}